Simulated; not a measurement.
{"formula": "La4AsPSe2", "space_group": "P2/m", "property": "optical response and colour of a metal", "method": {"name": "r²SCAN+rVV10", "program": "dft", "known_error": "In our tests on 21 metals, its reflectance near 633 nm missed the measured one by 4 percentage points in the median, but by 19 to 28 in copper, TiN and AuAl₂, and in an earlier test by 38 in VN."}, "notes": ["The spectrum is that of independent particles, without local fields or spin–orbit coupling. The free electrons' damping isn't calculated, but taken as 0.1 eV. The transitions between bands are smeared by 0.1 eV, and their lifetimes, which would smooth peaks and dips, are left out.", "A reflectance is a flat surface's at normal incidence, and the colour is that of its mirror reflection in daylight. They and ε are means over polarisations. The film is free-standing and has that mean ε, and the sunlight is AM1.5G. The sphere is far smaller than the wavelength, and a value for a range is a mean over photon energy.", "r²SCAN+rVV10 misplaces the f levels of La, so the transitions from or to them are unreliable.", "The lowest plasmon is taken as the first energy at which ε₁ rises through zero with an ε₂ under 2, or under 5 if that zero is sharp. The strongest peak of energy loss can lie far higher."], "structure": {"cell": {"a": 7.449, "b": 4.302, "c": 7.491, "beta": 109.24}, "sites": [["La", "2m", 0.2585, 0, 0.7636], ["La", "2n", 0.2498, 0.5, 0.2391], ["As", "1a", 0, 0, 0], ["P", "1e", 0.5, 0.5, 0], ["Se", "1f", 0, 0.5, 0.5], ["Se", "1g", 0.5, 0, 0.5]], "relaxed_in": "r²SCAN+rVV10", "starting_structure": "a calculated one from the Alexandria database"}, "values": {"unscreened_plasma_energy_of_free_electrons_eV": 4.05, "least_unscreened_plasma_energy_over_polarisations_eV": 3.9, "polarisation_of_plasmon_and_onset": "none, as they are those of the mean ε", "lowest_plasmon_eV": 1.5, "interband_onset_eV": null, "width_of_clear_window_above_plasmon_eV": 0.55, "reflectance_percent": {"450 nm": 28, "550 nm": 24, "633 nm": 15, "650 nm": 14}, "permittivity_at_633_nm": {"ε1": 5.0, "ε2": 1.0}, "interband_ε2": {"0.5 eV": 5.9, "0.75 eV": 2.5, "1 eV": 1.0, "1.25 eV": 0.51, "1.5 eV": 0.36, "2 eV": 0.89, "3 eV": 4.9, "5 eV": 7.9}, "colour_CIELAB": {"L*": 55, "a*": -10, "b*": -8, "C*": 13}, "sunlight_absorbed_by_an_opaque_piece_percent": 59, "daylight_through_a_10_nm_film_percent": 70, "width_of_hyperbolic_range_eV": 0.0, "absorption_of_a_small_sphere_in_water_um2_per_um3": {"400 to 700 nm": 8.6, "700 to 1350 nm": 23}, "mean_interband_ε2_from_800_to_2500_nm": 1.7}, "ground_state": {"method": "r²SCAN+rVV10", "program": "dft", "energy_above_hull_meV_per_atom": 0, "magnetic_order": "none"}, "notes_on_the_results": {"notes": ["The free electrons' plasma energy is 4.05 eV (4.2 at 6° from a, 4.1 along b and 3.9 nearly perpendicular to the ab plane). With the transitions between bands, the lowest plasmon lies at 1.50 eV, where the mean ε₁ rises through zero and ε₂, with the free electrons' part, is 0.85.", "Up to 8 eV, the mean ε₂ of the transitions between bands has local peaks of 6.2 at 2.7 eV, 9.1 at 4.6 eV and 8.8 at 7.0 eV. It is already over 1 at 0.3 eV, the lowest energy that is looked at, so no onset is given. But it falls under 1 higher up. Counting only energies below 5 eV, it stays there longest from 1.02 eV, and that stretch ends at 2.05 eV. It stays under 1 from the plasmon up to 2.05 eV, which is a clear window of 0.55 eV.", "Between 0.5 and 5 eV, a small sphere of it in water absorbs with its most prominent peak at 1.29 eV, where its cross-section for each volume is 116 μm² per μm³ and ε is −3.5 + 1.0i. The sphere's plasmon needs ε₁ near −3.5 and a small ε₂.", "From 6.77 eV to 7.01 eV, ε₁ is negative for one polarisation and positive for another. But to count as hyperbolic it has to be larger in size than ε₂ in both, and no such range is 0.05 eV wide. Within that stretch it comes nearest at 6.94 eV, where ε is −0.99 + 8.7i along a and 0.97 + 9.0i perpendicular to the ab plane."]}, "run_times": {"this_property": ["r²SCAN+rVV10 single point with independent-particle optics (8 atoms, 250 k-points, 159 bands, k·p interpolation between the k-points): 64 s on 16 vCPUs (AMD EPYC)."]}}